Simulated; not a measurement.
{"material": "amorphous Ti₀.₇Hf₀.₃O₂ on InSb", "family": "amorphous insulators on silicon, germanium and other cubic channels", "design": {"channel": "InSb", "host": "Ti", "guest": "Hf", "share": 0.3, "nitrogen": 0}, "what": "band alignment of amorphous Ti₀.₇Hf₀.₃O₂ and InSb(001), as the mean of 10 stacks", "method": "A stack is periodic, with two abrupt interfaces on InSb(001), and has no native oxide, interlayer or hydrogen. No fixed charge is added. Both of the channel's faces end in In. The insulator has just enough extra anions to take the electrons of the faces' cut bonds. The insulator was melted and quenched between the faces by the learned potential PET-MAD, with every mass set to 25 u, under restraints that keep the channel whole, its back bonds free of anions, the anions apart and the film unpolarised. Then r²SCAN relaxed it for up to about eight steps at one k-point, with the channel's inner planes held, and lined up the two sides by the potentials at their atoms. The insulator's edges are medians over 6 cells of the glass alone, which PET-MAD quenched and r²SCAN relaxed. They are from PBE0 with 1/ε∞ of exact exchange, in one snapshot of PET-MAD's zero-point and 300 K vibrations. The channel's edges are HSE06's at r²SCAN's lattice, with the valence edge raised as spin–orbit coupling raises r²SCAN's. The code is our DFT code, but for the channel's lattice and spin–orbit shift and the glass's ε∞, which are VASP's. VASP is version 6.6.1, in our patched build r9 for the channel, and our patched build r10 for the permittivity. Stacks and cells of the glass are tested by their structures, with limits of our own, and those that fail are left out of the means. A stack fails if no chain of bonds leads through its insulator, if it holds a molecule of N₂, or if it partly crystallised. A cell of the glass fails for either of the last two reasons, and also counts as partly crystallised if neighbouring cations' bond-order vectors q₆ overlap by over 0.5 on average. One with a bond between two anions is also run in r²SCAN on 2×2×2 k-points, and fails unless it has a gap of at least 0.5 eV there. Any that fail several tests are counted under only one. The method's own check against measurements was made without these tests. In 4 of the 6 cells of the glass that count, the conduction edge passes over a different number of empty levels in the snapshot than at rest, so its shift with the vibrations is partly a change of level. PET-MAD gives forces in two ways, as the gradient of its energy and by a quicker direct prediction, which needn't agree with it. The glass alone was quenched with the gradient. The stacks, and the glasses in the method's own check against measurements, were quenched with the direct forces. On average, the middles of the stacks' films are 94% as dense as the glass. The optical permittivity is from r²SCAN in VASP.", "check_against_measurements": {"summary": "This method failed its check, against internal photoemission from one group on 12 channels and photoemission from seven groups on silicon. Between channels, a change in the insulator's conduction edge over the channel's valence edge was 0.68 eV off (root mean square), where 0.5 was allowed and predicting no change gives 0.70. A change of insulator was 0.69 eV off for electrons, against 0.64, and 0.87 for holes, against 0.92. Without silica, both were about twice as far off as predicting no change. Against internal photoemission, the conduction edges of insulators other than silica lay 0.5 eV too low on silicon, on average, and 0.5 eV too high on germanium. Barriers for holes were 0.7 eV too high on average, and Al₂O₃'s and HfO₂'s on silicon 0.9 to 2.3 eV too high. Nine of the alloy channels weren't compared, SiGe among them. The channel's gap, which the barrier for electrons subtracts, is unchecked, as are the density, the permittivity and the bonds.", "properties": {}}, "caveats": ["The potential feels no long-range field, and it sets where the ions near the interface end up, and so the interface's dipole. Melting eight pairs again in r²SCAN moved their mean barriers by up to 0.7 eV, and the standard errors leave that out.", "A stack has a gap if r²SCAN gives it over 0.3 eV at its one k-point. The others are averaged in, and the mean is unsound if they are the majority.", "By our own rule, a cell is partly crystallised if its cations' strongest Bragg peak is over half a perfect crystal's. Glassy ones have 0.15 to 0.4 of it, and some lie between.", "The hybrid's gaps of these glasses can miss those of real films by about 2 eV either way. Silica's is 9.9 eV against a measured 8.9 (Afanas'ev and Stesmans, 2000)."], "caution": "Some of these results are doubtful; see the notes after them.", "percent_of_stacks_with_a_gap": 100.0, "channel_gap_ev": 0.017, "values": {"electron_barrier_ev": 2.027, "hole_barrier_ev": 2.927, "insulator_gap_ev": 4.971, "density_g_cm3": 4.977, "optical_permittivity": 4.516}, "standard_errors_of_sampling": {"electron_barrier_ev": 0.067, "hole_barrier_ev": 0.083, "insulator_gap_ev": 0.092, "density_g_cm3": 0.068, "optical_permittivity": 0.079}, "standard_deviation_between_stacks_ev": 0.178, "with_the_glass_edges_from": {"r2scan": {"electron_barrier_ev": 1.213, "hole_barrier_ev": 2.173}, "hse06": {"electron_barrier_ev": 1.746, "hole_barrier_ev": 2.822}, "dielectric_dependent_pbe0_at_rest": {"electron_barrier_ev": 1.997, "hole_barrier_ev": 3.071}}, "tests_of_the_structures": {"stacks": {"calculated": 10, "passed": 10}, "cells_of_the_glass": {"calculated": 6, "passed": 6}}, "definitions": "The barrier for holes is the channel's valence edge less the insulator's, and that for electrons is the insulator's conduction edge less the channel's. By our own rule, the glass's valence edge passes over one filled level for every 20 anions, which in oxides usually puts it 0.2 to 0.7 eV under the highest, and with nitrogen can put it further. Its conduction edge passes over up to as many empty levels that are spread over fewer than ten atoms.", "notes_on_the_results": {"caveats": ["The channel has next to no gap in this calculation, and any that the real one has would lower the barrier for electrons."]}, "run_times": ["r²SCAN and HSE06 on the channel's crystal in our DFT code (8 atoms): 59 s on 16 vCPUs (AMD EPYC).", "melt and quench of the insulator on the channel with PET-MAD, 10 runs (280 atoms): 1,300 to 1,727 s each on 16 vCPUs (AMD EPYC, Intel Xeon).", "r²SCAN relaxation of the stack in our DFT code, 10 runs (280 atoms): 695 to 1,142 s each on 16 vCPUs (AMD EPYC, Intel Xeon).", "melt, quench and vibrations of the glass with PET-MAD, on its energy's gradient, 6 runs (102 atoms): 4,078 to 4,319 s each on 4 vCPUs (AMD EPYC).", "r²SCAN relaxation of the glass in our DFT code, 6 runs (102 atoms): 180 to 432 s each on 16 vCPUs (AMD EPYC).", "levels of the glass in our DFT code, once with HSE06 and twice with dielectric-dependent PBE0, 6 runs (102 atoms): 377 to 1,117 s each on 16 vCPUs (AMD EPYC, Intel Xeon)."]}